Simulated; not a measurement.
{"formula": "Sr2Ni3CuAs4", "space_group": "P-4m2", "property": "plasma frequency and Fermi velocity", "method": {"name": "r²SCAN", "program": "The DFT code and BoltzTraP2 26.3.1", "known_error": "In our tests on 28 metals, its plasma frequencies missed the measured ones by 13% in the median and were mostly too high, most of all in the magnets Fe and FeSn, at 1.7 and 2.6 times the measured."}, "notes": ["BoltzTraP2 interpolated the bands from 765 irreducible k-points. The sums over the Fermi surface are at 300 K, without spin–orbit coupling. The plasma frequency is Drude's, unscreened. All electrons are taken to have one mean free path λ, which isn't calculated. Correlations that make electrons heavier are left out."], "values": {"plasma_frequency_eV": 3.85, "rms_fermi_velocity_1e5_m_per_s": 4.69, "resistivity_times_mean_free_path_1e-16_ohm_m2": 16.8, "lowest_plasma_frequency_eV": 2.99, "highest_plasma_frequency_eV": 4.22, "resistivity_times_mean_free_path_along_best_axis_1e-16_ohm_m2": 14.0, "resistivity_times_mean_free_path_along_worst_axis_1e-16_ohm_m2": 27.9}, "structure": {"cell": {"a": 4.242, "c": 9.713}, "sites": [["Sr", "2g", 0, 0.5, 0.25], ["Ni", "1a", 0, 0, 0], ["Ni", "2g", 0, 0.5, 0.6149], ["Cu", "1b", 0.5, 0.5, 0], ["As", "1c", 0.5, 0.5, 0.5], ["As", "1d", 0, 0, 0.5], ["As", "2g", 0, 0.5, 0.8664]], "relaxed_in": "r²SCAN", "starting_structure": "a calculated one from the Alexandria database"}, "ground_state": {"method": "r²SCAN", "program": "dft", "energy_above_hull_meV_per_atom": 15, "magnetic_order": "none"}, "notes_on_the_results": {"notes": ["The plasma frequency is 4.22 eV in the ab plane and 2.99 along c, with a root mean square of 3.85. On their own k-mesh, these sums have 0.45 states per eV and atom at the Fermi level.", "The resistivity times λ is 14.0 × 10⁻¹⁶ Ω m² in the ab plane and 27.9 along c, with a harmonic mean of 16.8."]}, "run_times": {"this_property": ["r²SCAN single point with band energies (10 atoms, 256 k-points, bands at 56 k-points): 29 s on 4 vCPUs (AMD EPYC).", "r²SCAN single point with band energies, 6 runs (10 atoms, 256 k-points): from 16 s (bands at 126 k-points) to 41 s (bands at 765 k-points) on 16 vCPUs (AMD EPYC), summing to 2.8 min.", "BoltzTraP2, band interpolation and Boltzmann transport, 4 runs (10 atoms, 6 bands): from 5 s (56 irreducible k-points) to 10 s (765 irreducible k-points) on 4 vCPUs (AMD EPYC), summing to 26 s.", "Together these used 48 vCPU-minutes."]}}